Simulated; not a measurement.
{"formula": "Hf2NbSn", "space_group": "P4/mmm", "property": "electric field gradients and quadrupole couplings", "method": {"name": "r²SCAN", "program": "dft", "known_error": "In our tests on 74 crystals, 83 quadrupole couplings of various elements lay typically 10% from the measured ones, and within 25% four times in five, though small ones can be far off."}, "notes": ["The gradients are for atoms at rest. Vzz is the tensor's principal value of largest size. A coupling is the size of eQVzz/h, for the isotope's tabulated quadrupole moment Q (Stone, IAEA, INDC(NDS)-0833, 2021).", "Spin–orbit coupling is left out, which can move the gradients at and beside Hf and Sn. In our tests it moved some heavy elements' by next to nothing, and Bi's in Bi₂Se₃ by over half."], "caution": "Some of these results are doubtful; see the notes after them.", "values": {"sites": {"Hf": {"Vzz_1e21_V_per_m2": -21.2, "asymmetry": 0.12, "isotope": "177Hf", "quadrupole_coupling_size_MHz": 1729, "highest_NQR_line_MHz": 370}, "Nb": {"Vzz_1e21_V_per_m2": -4.92, "asymmetry": 0.0, "Vzz_axis": "along c", "isotope": "93Nb", "quadrupole_coupling_size_MHz": 38.1, "highest_NQR_line_MHz": 6.35}, "Sn": {"Vzz_1e21_V_per_m2": 0.14, "asymmetry": 0.0}}}, "structure": {"cell": {"a": 4.625, "c": 3.813}, "sites": [["Hf", "2e", 0, 0.5, 0.5], ["Nb", "1a", 0, 0, 0], ["Sn", "1c", 0.5, 0.5, 0]], "relaxed_in": "r²SCAN", "starting_structure": "a calculated one from the Alexandria database"}, "ground_state": {"method": "r²SCAN", "program": "dft", "energy_above_hull_meV_per_atom": 12, "magnetic_order": "none"}, "notes_on_the_results": {"notes": ["By Löwdin's projections, Nb's d orbitals hold 4.52 electrons, and dxy + dx²−y² − (dxz + dyz)/2 − dz² is −0.04, with z along the axis of Vzz. These counts move charge from anions to cations, so they compare only between sites with like neighbours, and to about 0.03 electron. A positive imbalance makes Vzz more positive, but uneven p orbitals, which aren't counted, often outweigh it.", "At Hf and Sn, a coarser mesh of k-points may change the gradient by up to a quarter, or by 0.04 × 10²¹ V/m² where it is small.", "The remaining notes are on the crystal's structure and ground state.", "Another structure of this formula, one from OQMD in space group P4/mmm too but with its atoms arranged differently, lies 5 meV per atom below the crystal."]}, "run_times": {"this_property": ["r²SCAN single point with electric field gradients (4 atoms, 12,138 k-points): 72 s on 16 vCPUs (Intel Xeon).", "r²SCAN single point with electric field gradients (4 atoms, 4,732 k-points): 27 s on 4 vCPUs (AMD EPYC).", "r²SCAN single point (4 atoms, 2,400 k-points): 37 s on 4 vCPUs (Intel Xeon).", "Together these used 23 vCPU-minutes."]}}